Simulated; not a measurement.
{"material": "amorphous Si₅₈N₂₉C₈H₅ at 2.353 g/cm³", "nominal_atomic_percent": {"C": 8.0, "H": 5.0, "N": 29.0, "Si": 58.0}, "how_its_cells_were_made": "Learned potentials (NEPs) cooled 6 melts of about 100 atoms (starting temperature 3200 to 3900 K) at 7.1 to 31 K/ps, at the stated density. Of several coolings of each, the amorphous one of lowest energy was annealed by the learned potential PET-MAD. The amorphous ones were 1 from NEP89 and 5 from the NEP fitted to PBEsol. VASP, in r²SCAN+rVV10 without spin, then relaxed each glass's atoms at 0 K. Springs hindered gas molecules from forming while it was hot. The density is an input. So fast a quench leaves far more dangling bonds than a real film has, and the composition may really crystallise or unmix.", "cell": "Number 5 of 6. One cell's values scatter about the glass's.", "atoms_in_the_cell": {"C": 8, "H": 5, "N": 29, "Si": 58}, "structure": {"method": "A learned potential's quench, last relaxed in r²SCAN+rVV10 by our DFT code.", "cubic_cell_side_angstrom": 11.466, "positions_angstrom": {"C": [[7.2, 8.11, 9.62], [2.25, 5.42, 7.84], [0.23, 7.13, 6.19], [2.28, 3.5, 5.38], [6.99, 1.18, 5.06], [0.25, 1.16, 6.13], [7.05, 3.02, 7.69], [4.76, 2.9, 3.75]], "H": [[7.88, 7.68, 5.23], [2.16, 1.02, 4.19], [11.45, 9.3, 7.77], [0.66, 0.29, 8.82], [3.95, 0.12, 3.78]], "N": [[9.26, 4.16, 3.08], [2.93, 8.1, 6.9], [7.16, 6.04, 7.2], [4.48, 3.65, 8.94], [8.43, 0.66, 3.02], [6.75, 5.11, 9.73], [7.11, 4.2, 4.99], [4.83, 6.55, 8.43], [6.44, 11.01, 10.1], [2.67, 7.56, 9.75], [6.53, 2.31, 10.56], [4.59, 9.39, 8.73], [0.19, 5.07, 4.18], [1.22, 5.17, 10.75], [11.35, 4.04, 6.84], [9.33, 5.55, 5.66], [4.27, 0.85, 9.17], [2.55, 10.33, 10.23], [4.79, 8.85, 11.35], [4.57, 1.89, 6.61], [4.79, 4.6, 6.38], [2.19, 8.51, 0.94], [9.46, 2.65, 5.26], [9.24, 7.93, 7.46], [11.43, 4.46, 1.34], [11.42, 7.1, 9.15], [2.13, 2.34, 7.96], [0.24, 2.47, 3.25], [2.57, 10.93, 7.39]], "Si": [[10.57, 8.08, 10.37], [0.47, 8.0, 0.9], [6.57, 2.83, 4.05], [3.86, 2.2, 8.19], [1.05, 5.74, 0.95], [3.54, 10.77, 8.88], [6.56, 4.52, 6.57], [10.99, 4.04, 2.94], [9.43, 3.58, 10.37], [4.65, 1.16, 2.96], [3.87, 1.8, 0.85], [1.51, 1.71, 0.1], [4.09, 5.06, 7.93], [2.03, 6.65, 6.36], [9.13, 0.44, 1.44], [11.0, 5.45, 5.75], [8.65, 9.02, 8.74], [6.21, 3.52, 9.31], [1.95, 5.11, 4.46], [3.04, 8.79, 10.94], [2.62, 9.64, 6.24], [7.76, 5.3, 11.14], [1.41, 0.81, 7.51], [6.3, 1.45, 6.8], [8.79, 4.19, 4.76], [6.75, 0.12, 3.43], [8.39, 6.85, 6.34], [8.72, 2.32, 8.4], [3.16, 7.96, 2.33], [3.78, 7.88, 8.44], [2.89, 5.61, 2.42], [7.99, 2.29, 0.22], [8.83, 1.1, 4.68], [8.59, 9.36, 1.49], [7.78, 3.7, 2.22], [4.11, 3.2, 5.49], [10.63, 8.84, 2.63], [4.53, 3.92, 2.06], [5.4, 0.95, 10.55], [0.96, 11.07, 10.53], [10.44, 2.53, 6.68], [5.34, 8.25, 1.49], [8.4, 7.62, 11.14], [0.39, 10.77, 3.13], [6.83, 9.22, 3.02], [1.23, 2.07, 4.66], [7.5, 11.44, 8.61], [0.07, 1.25, 1.95], [1.58, 3.8, 7.11], [0.23, 3.74, 11.2], [5.83, 9.36, 10.03], [10.96, 7.89, 7.69], [1.5, 6.27, 9.44], [10.78, 11.16, 5.21], [6.53, 6.52, 8.75], [6.3, 5.48, 1.55], [2.09, 9.42, 4.01], [11.46, 8.6, 4.92]]}}, "density": {"method": "It's an input.", "g_per_cm3": 2.35}, "pressure": {"method": "The static pressure at that density, in r²SCAN+rVV10 by our DFT code.", "known_error": "It was within 1.5 GPa of VASP's in 19 films. It depends on the quench, and isn't a prediction of a deposited film's stress.", "gpa": -4.5}, "thermal_conductivity": {"method": "Calculated by the harmonic theory of Allen and Feldman, in r²SCAN+rVV10 without spin, by our plane-wave PAW DFT code. That relaxed the cell's atoms again at its volume, to 0.003 eV/Å, and found its force constants by perturbation theory, at 500 eV and the k-point (¼, ¼, ¼). They were interpolated to 4×4×4 wavevectors, with the long-ranged forces of the Born charges. A mode's diffusivity sums its couplings to the others by the heat flux, and we gave that sum's delta function a Gaussian's standard deviation of 1.5 meV, which is four spacings of the lower half of the modes. The modes have Bose–Einstein statistics, and the structure is frozen at every temperature. Anharmonicity, the long free paths of sound waves, any electrons' heat and a film's interfaces are left out.", "known_error": "It failed its check, and can read far too low. For 17 films of silicon nitride, silicon and carbon at room temperature, it gave a median 0.7 of the measured value, and 0.4 to 1.0 for eight in ten. It told them apart no better than one constant does. Hydrogenated silicon came out at a third of the measured value, and a bulk diamond-like carbon at under a tenth. Three carbon films read 0.8 to 1.5 at room temperature, and 0.4 to 0.9 at 100 K.", "cautions": ["Some of these results are doubtful; see the notes after them."], "at_300_k_w_per_m_k": 0.822, "along_x_y_and_z_at_300_k_w_per_m_k": [0.902, 0.82, 0.745], "by_temperature_w_per_m_k": {"100 K": 0.38, "150 K": 0.559, "200 K": 0.68, "250 K": 0.763, "300 K": 0.822, "400 K": 0.896, "500 K": 0.939, "600 K": 0.965}, "notes_on_the_results": {"cautions": ["In this cell, halving or doubling the Gaussian changes the value at 100 K by 14%."]}}, "dielectric_response": {"method": "Perturbation theory in r²SCAN+rVV10 by our DFT code, on a shifted 2×2×2 mesh, with the ions' part from the harmonic modes at Γ. One soft mode can dominate that part in a cell.", "known_error": "These weren't checked against measurements, and defect levels in a quenched cell's gap can inflate them. In 16 cells the electronic constant was a median 7% above that of a method in VASP, and the static one 11%.", "electronic_dielectric_constant": 8.54, "static_dielectric_constant": 11.6, "mean_born_charges_e": {"C": -2.77, "H": -0.64, "N": -2.94, "Si": 1.91}}, "run_times": ["r²SCAN+rVV10 relaxation, perturbation theory with a field and Allen–Feldman sums in our DFT code (100 atoms): 715 s on 16 vCPUs (AMD EPYC)."]}